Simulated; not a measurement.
{"formula": "Ca2Rh3Si5", "space_group": "C2/c", "property": "orbital make-up of the electronic states", "method": {"name": "r²SCAN, with Löwdin's projections of the states", "program": "our DFT code", "known_error": "In our tests on 61 crystals, our DFT code and VASP agreed within 0.05 eV on a centre and 1 point on a share nine times in ten, but another choice of orbitals often changes a share by 10 to 60% of itself, and typically moves a centre by 0.1 eV, or by 0.3 for an early metal's d and 0.7 for a metal's p."}, "notes": ["Our DFT code projects the states on free atoms' orbitals, made orthogonal by Löwdin's method, and our own script averages over energy, so counts and shares are approximate.", "A shell's centre is the mean energy of the middle 80% of its filled states, over all its element's atoms, and its marks are the means around their 10% and 90% points. Its count includes its share of the bonds, so a formally empty shell has one too.", "Energies are from the Fermi level, and states are counted down to −12 eV, or −17 for Si 3p. A shell may have gaps between its marks, so its centre is a mean and needn't be a level. Weight in a distant band can pull a mark far out, and the centre too.", "Densities of states are of both spins, and are converged to about 5%, except beside narrow peaks and in dips. Those at the Fermi level are averaged over about 0.1 eV, so beside a steep edge they take in its tail.", "The rest of the states lies in shells that aren't named, such as most elements' outer s, or in no orbital, as between the atoms. Most metals' empty p shells aren't projected on, so their neighbours' counts and shares take in part of that weight.", "The empty d shell of Ca is projected on for the shares, and not for the counts.", "The d shell of Ca is wide enough to take in part of the neighbours' states, so its weight at the Fermi level can be too high."], "structure": {"cell": {"a": 11.103, "b": 12.073, "c": 5.599, "beta": 118.87}, "sites": [["Ca", "8f", 0.2315, 0.1353, 0.2386], ["Rh", "4e", 0, 0.5022, 0.25], ["Rh", "8f", 0.0975, 0.1411, 0.6165], ["Si", "4e", 0, 0.0056, 0.25], ["Si", "4e", 0, 0.2828, 0.25], ["Si", "4e", 0, 0.7104, 0.25], ["Si", "8f", 0.1625, 0.3983, 0.1623]], "relaxed_in": "r²SCAN", "starting_structure": "a calculated one from the Alexandria database"}, "values": {"filled_shells": {"Rh 4d": {"electrons_per_atom": 8.5, "centre_eV": -3.36, "lower_mark_eV": -5.6, "upper_mark_eV": -1.5}, "Si 3p": {"electrons_per_atom": 2.9, "centre_eV": -3.84, "lower_mark_eV": -7.7, "upper_mark_eV": -0.9}}, "states_at_the_fermi_level_per_eV_per_atom": 0.28, "mean_states_per_eV_per_atom_in_ranges_from_the_fermi_level": {"−1.5 to 0 eV": 0.41, "−0.3 to 0 eV": 0.31, "0 to 0.3 eV": 0.36, "0 to 1.5 eV": 0.32}, "shares_at_the_fermi_level_percent": {"Si 3p": 41, "Rh 4d": 32, "Ca 3d": 15, "the rest": 12}, "states_at_the_fermi_level_per_eV_per_atom_of_its_element": {"Ca 3d": 0.21, "Rh 4d": 0.29, "Si 3p": 0.23}}, "ground_state": {"method": "r²SCAN", "program": "our DFT code", "energy_above_hull_meV_per_atom": 7, "magnetic_order": "none"}, "notes_on_the_results": {"notes": ["Within 1.5 eV of the Fermi level the density of states, per eV and atom and averaged over about 0.1 eV, is highest (0.69) at −1.45 eV. Within 1.5 eV of the Fermi level it is lowest (0.22) at +1.20 eV."]}, "run_times": {"this_property": ["Our DFT code, r²SCAN single point with density of states, 2 runs (20 atoms, 175 k-points, 1,134-point k-mesh for the density of states): 74 to 75 s each on 16 vCPUs (AMD EPYC).", "Of these, the runs added for the analysis of the shells (methods run: r²SCAN) used 20 vCPU-minutes.", "Of these, the runs added for the analysis of the Fermi level (methods run: r²SCAN) used 20 vCPU-minutes.", "A calculation may also rest on runs that weren't added for it."]}}